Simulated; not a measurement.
{"formula": "ScVO4", "space_group": "I4_1/amd", "property": "a calculation that gave no result", "of": {"calculation": "a search for hops corrected by DFT", "settings": {"ion": "Sc", "by": "interstitial", "directions": 1}}, "method": {"name": "a search for hops corrected by DFT, for the crystal as relaxed in r²SCAN", "program": "UPET 0.3.1, and the DFT code"}, "notes": ["The remaining notes are on the crystal's structure and ground state.", "In our tests on thirteen oxides of pentavalent V, the gap in r²SCAN was from 13% narrower than the measured one to 30% wider, and more often wider."], "structure": {"origin_choice": 2, "cell": {"a": 6.78, "c": 6.118}, "sites": [["Sc", "4a", 0, 0.75, 0.125], ["V", "4b", 0, 0.25, 0.375], ["O", "16h", 0, 0.0571, 0.197]], "relaxed_in": "r²SCAN", "starting_structure": "a measured one from the Crystallography Open Database"}, "ground_state": {"method": "r²SCAN", "program": "dft", "energy_above_hull_meV_per_atom": 0, "magnetic_order": "none"}, "notes_on_the_results": {"notes": ["No barrier is given for interstitial Sc, since DFT didn't settle the saddle in 10 steps from the learned potential's structure. The search ran in the learned potential PET-MAD, in a supercell of 48 atoms that repeats every 9.1 Å, with the crystal's lattice held. The interstitial is made by adding Sc³⁺, against a uniform background charge. A real interstitial may take a lower charge than that. As the potential relaxes it in this supercell, without DFT, the interstitial can rest in several forms. Form A is at (0.24, 0.03, 0.28), with 6 O at 2.00 to 2.22 Å and 2 V at 2.52 to 2.69 Å. Form B, which is 0.71 eV higher, is a pair of Sc atoms 3.86 Å apart that share one Sc site. In r²SCAN, form A is the lowest, and form B is 0.53 eV higher. Energies are counted from the interstitial's lowest form, and the potential's values, in the same supercell, are in brackets. Those, and the lengths of the hops, come from structures that the potential relaxed and DFT didn't. The interstitial's hop calculated in r²SCAN is one from form A to form A, of 1.56 Å, with its saddle at 0.68 eV (0.21). DFT's steps broke off before they had settled the saddle at 0.68 eV, so that energy is only the last step's, and is no result. The potential's own energies, on structures that it relaxed and DFT didn't, give 0.21 eV in this supercell. Taken as they stand, DFT's give a path along c at 0.68 eV. That figure comes from a run that broke down, so it is no result. In the supercell the potential has 0.21 eV for the saddle that limits its own easiest path, and on the same structures, with no atom moved, a second potential, PET-OMat, has 0.22 eV."]}, "run_times": {"this_calculation": ["The learned potential PET-MAD, relaxations and nudged elastic bands for an interstitial's hops (49 atoms, at least 2 paths, minima and saddles relaxed again with 289 atoms): 2.5 min on 16 vCPUs (Intel Xeon).", "The learned potential PET-MAD, finite-difference Hessian to precondition DFT's steps, 3 runs (49 atoms): 50 s each on 4 vCPUs (AMD EPYC), summing to 2.5 min.", "r²SCAN single point, 22 runs (49 atoms, 1 k-point, charged cell): 10 to 20 s each on 4 vCPUs (AMD EPYC), summing to 4.8 min.", "Together these used 69 vCPU-minutes."]}}